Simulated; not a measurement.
{"formula": "BaCoF4", "space_group": "Cmc2_1", "property": "formation and cohesive energy", "units": {"formation energy": "eV per atom", "cohesive energy": "eV per atom"}, "notes": ["The measured volume is a single paper's, mostly at room temperature, and other papers' can differ from it by 1 or 2%.", "These energies are for 0 K, without zero-point motion, and without spin–orbit coupling unless their method names it.", "The starting structure is a measured one from the Crystallography Open Database, with 12 atoms in the primitive cell.", "The ground states with a U are in r²SCAN+U (U = 2.3 eV on Co) and PBE+U (U = 3.32 eV on Co).", "Each ground state has the lowest of a few collinear magnetic orders, which needn't be the real crystal's.", "A method without structure_from relaxed the crystal itself. Its time sums all of its runs on this crystal, with any search of magnetic orders. A method with structure_from starts from that ground state, whose runs its time leaves out, and so does one with relaxed_again_from, which then relaxes the crystal by its own method. Runs on elements and free atoms, which many crystals share, are mostly left out too. Machines differ, so like runs' times can differ severalfold. K-points are counted before symmetry."], "calculated": {"the local density approximation": [{"method": "LDA", "program": "dft", "notes": ["The ground state's runs didn't search the filling of the open d or f shell, so a state of lower energy, perhaps with a gap, may have been missed.", "Its PAW files were made for PBE, and in tests two programs' LDA formation energies typically differed by 0.01 eV per atom, and by 0.02 in oxides."], "values": {"formation energy": -2.939}, "volume_above_measured_percent": -10.0, "magnetic_order": "antiferromagnetic", "vCPU_hours": 2.9, "longest_run": "LDA single point with band energies (24 atoms, 288 k-points, bands at 435 k-points, spin-polarised): 2.1 min on 16 vCPUs (AMD EPYC)"}], "GGAs": [{"method": "BLYP", "program": "dft", "values": {"formation energy": -2.965}, "volume_above_measured_percent": 6.6, "magnetic_order": "antiferromagnetic", "vCPU_hours": 1.7, "longest_run": "BLYP single point with band energies (24 atoms, 96 k-points, bands at 112 k-points, spin-polarised): 78 s on 16 vCPUs (AMD EPYC)"}, {"method": "PBE", "program": "dft", "values": {"formation energy": -2.809}, "volume_above_measured_percent": 2.8, "magnetic_order": "antiferromagnetic", "vCPU_hours": 1.2, "longest_run": "PBE single point with band energies (24 atoms, 120 k-points, bands at 114 k-points, spin-polarised): 91 s on 16 vCPUs (AMD EPYC)"}, {"method": "PBEsol", "program": "dft", "values": {"formation energy": -2.77}, "volume_above_measured_percent": -3.4, "magnetic_order": "antiferromagnetic", "vCPU_hours": 1.9, "longest_run": "PBEsol single point with band energies (24 atoms, 144 k-points, bands at 246 k-points, spin-polarised): 2.4 min on 16 vCPUs (Intel Xeon)"}, {"method": "revPBE", "program": "dft", "values": {"formation energy": -2.72}, "volume_above_measured_percent": 7.9, "magnetic_order": "antiferromagnetic", "vCPU_hours": 1.2, "longest_run": "revPBE single point with band energies (24 atoms, 100 k-points, bands at 113 k-points, spin-polarised): 63 s on 16 vCPUs (AMD EPYC)"}, {"method": "RPBE", "program": "dft", "values": {"formation energy": -2.739}, "volume_above_measured_percent": 9.4, "magnetic_order": "antiferromagnetic", "vCPU_hours": 1.2, "longest_run": "RPBE single point with band energies (24 atoms, 100 k-points, bands at 111 k-points, spin-polarised): 62 s on 16 vCPUs (AMD EPYC)"}], "GGAs with dispersion forces": [{"method": "PBE+D3", "program": "dft", "values": {"formation energy": -2.831}, "volume_above_measured_percent": 0.3, "magnetic_order": "antiferromagnetic", "vCPU_hours": 1.2, "longest_run": "PBE+D3 single point with band energies (24 atoms, 120 k-points, bands at 137 k-points, spin-polarised): 53 s on 16 vCPUs (AMD EPYC)"}, {"method": "revPBE+D3", "program": "dft", "values": {"formation energy": -2.758}, "volume_above_measured_percent": 3.0, "magnetic_order": "antiferromagnetic", "vCPU_hours": 1.7, "longest_run": "revPBE+D3 single point with band energies (24 atoms, 120 k-points, bands at 114 k-points, spin-polarised): 3.0 min on 16 vCPUs (AMD EPYC)"}], "meta-GGAs": [{"method": "r²SCAN", "program": "dft", "values": {"formation energy": -3.228, "cohesive energy": 4.94}, "volume_above_measured_percent": -1.8, "magnetic_order": "antiferromagnetic", "vCPU_hours": 1.0, "longest_run": "r²SCAN single point with band energies (24 atoms, 120 k-points, bands at 30 k-points, spin-polarised): 58 s on 16 vCPUs (Intel Xeon)", "notes_on_the_results": {"notes": ["Its formation energy is from bcc Ba (space group Im-3m), ferromagnetic fcc Co (space group Fm-3m, lower in r²SCAN than its usual form) and F₂ molecules."]}}, {"method": "r²SCAN+D3", "program": "dft", "values": {"formation energy": -3.242}, "volume_above_measured_percent": -3.0, "magnetic_order": "antiferromagnetic", "vCPU_hours": 0.94, "longest_run": "r²SCAN+D3 single point with band energies (24 atoms, 120 k-points, bands at 30 k-points, spin-polarised): 47 s on 16 vCPUs (AMD EPYC)"}, {"method": "r²SCAN+D4", "program": "dft", "values": {"formation energy": -3.245}, "volume_above_measured_percent": -2.6, "magnetic_order": "antiferromagnetic", "vCPU_hours": 1.6, "longest_run": "r²SCAN+D4 single point with band energies (24 atoms, 120 k-points, bands at 85 k-points, spin-polarised): 2.6 min on 16 vCPUs (AMD EPYC)"}, {"method": "r²SCAN+rVV10", "program": "dft", "values": {"formation energy": -3.262, "cohesive energy": 5.06}, "volume_above_measured_percent": -4.1, "magnetic_order": "antiferromagnetic", "vCPU_hours": 1.5, "longest_run": "r²SCAN+rVV10 single point with band energies (24 atoms, 120 k-points, bands at 85 k-points, spin-polarised): 2.4 min on 16 vCPUs (AMD EPYC)", "notes_on_the_results": {"notes": ["Its formation energy is from bcc Ba (space group Im-3m), ferromagnetic fcc Co (space group Fm-3m, lower in r²SCAN+rVV10 than its usual form) and F₂ molecules."]}}], "functionals with a Hubbard U": [{"method": "PBE+U", "program": "dft", "is_fitted_to_such_measurements": true, "notes": ["The reference energies of O₂, F₂, Cl₂ and each metal with a U, and most values of U, were fitted to measured formation enthalpies, which may have included this crystal's."], "values": {"formation energy": -3.274}, "volume_above_measured_percent": 4.1, "magnetic_order": "antiferromagnetic", "vCPU_hours": 2.9, "longest_run": "PBE+U relaxation (24 atoms, 120 k-points, spin-polarised, 5 steps): 4.7 min on 16 vCPUs (Intel Xeon)"}, {"method": "r²SCAN+U", "program": "dft", "is_fitted_to_such_measurements": true, "notes": ["The reference energies of O₂, F₂, Cl₂ and each metal with a U, and most values of U, were fitted to measured formation enthalpies, which may have included this crystal's."], "values": {"formation energy": -3.293}, "volume_above_measured_percent": -1.1, "magnetic_order": "antiferromagnetic", "vCPU_hours": 4.3, "longest_run": "r²SCAN+U search for the lowest filling of the orbitals (12 atoms, 36 k-points, spin-polarised, light settings): 10 min on 4 vCPUs (Intel Xeon)"}], "hybrid functionals": [{"method": "B3LYP", "program": "dft", "values": {"formation energy": -3.388}, "volume_above_measured_percent": 3.8, "magnetic_order": "antiferromagnetic", "vCPU_hours": 12, "longest_run": "B3LYP relaxation (12 atoms, 48 k-points, spin-polarised, 8 steps): 20 min on 16 vCPUs (AMD EPYC)"}, {"method": "HSE06", "program": "dft", "values": {"formation energy": -3.286}, "volume_above_measured_percent": 1.0, "magnetic_order": "antiferromagnetic", "vCPU_hours": 16, "longest_run": "HSE06 relaxation (12 atoms, 48 k-points, spin-polarised, 8 steps): 29 min on 16 vCPUs (AMD EPYC)"}, {"method": "HSE06+D3", "program": "dft", "values": {"formation energy": -3.31}, "volume_above_measured_percent": -2.1, "magnetic_order": "antiferromagnetic", "vCPU_hours": 14, "longest_run": "HSE06+D3 relaxation (12 atoms, 48 k-points, spin-polarised, 8 steps): 17 min on 16 vCPUs (AMD EPYC)"}, {"method": "HSEsol", "program": "dft", "values": {"formation energy": -3.277}, "volume_above_measured_percent": -3.5, "magnetic_order": "antiferromagnetic", "vCPU_hours": 30, "longest_run": "HSEsol relaxation (24 atoms, 24 k-points, spin-polarised, 7 steps): 48 min on 16 vCPUs (AMD EPYC)"}, {"method": "PBE0", "program": "dft", "values": {"formation energy": -3.305}, "volume_above_measured_percent": 0.8, "magnetic_order": "antiferromagnetic", "vCPU_hours": 15, "longest_run": "PBE0 relaxation (12 atoms, 48 k-points, spin-polarised, 8 steps): 26 min on 16 vCPUs (Intel Xeon)"}, {"method": "r²SCAN0", "program": "dft", "values": {"formation energy": -3.587}, "volume_above_measured_percent": -2.2, "magnetic_order": "antiferromagnetic", "vCPU_hours": 12, "longest_run": "r²SCAN0 relaxation (12 atoms, 48 k-points, spin-polarised, 6 steps): 17 min on 16 vCPUs (AMD EPYC)", "notes_on_the_results": {"notes": ["Its formation energy is from bcc Ba (space group Im-3m), hcp Co (space group P6_3/mmc, antiferromagnetic in the lowest state that our search found in r²SCAN0, unlike the real metal) and F₂ molecules."]}}, {"method": "r²SCANh", "program": "dft", "values": {"formation energy": -3.38}, "volume_above_measured_percent": -2.0, "magnetic_order": "antiferromagnetic", "vCPU_hours": 12, "longest_run": "r²SCANh relaxation (12 atoms, 48 k-points, spin-polarised, 5 steps): 11 min on 16 vCPUs (AMD EPYC)"}]}}